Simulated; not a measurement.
{"step": "Ru(cymene)(tmm)* → Ru(tmm)* + cymene*", "covered_by": "H*, 8 in the cell, or 5.0 a nm²", "abbreviations": {"tmm": "trimethylenemethane, C4H6", "cymene": "p-cymene, C10H14"}, "face": "Ru(0001)", "about": "Part of a network of reactions for the thermal atomic layer deposition of Ru on itself. The slab was cut from the crystal at rev-vdW-DF2's lattice (a = 2.711, c = 4.276 Å), and is 6.4 Å thick, with its lowest 50% of atoms held. In rev-vdW-DF2's tests of this slab with Cl, CO and an adatom, a finer k-mesh than the energies' moved an energy of adsorption by up to 0.01 eV (0.5%), a wider cell (where the site was the same) by 0.01 eV (0.6%), and more held layers by 0.07 eV (3.3%), where the percentages are of those energies' mean size.", "method": "Plane-wave PAW DFT in our DFT code. rev-vdW-DF2 made the structures and vibrations, from starts that learned potentials proposed, and r²SCAN+rVV10, optB88-vdW and RPBE are single points on those structures. optB88-vdW is close kin to rev-vdW-DF2, so their agreement shows little. RPBE has no dispersion, so it binds large fragments too weakly, to the slab and to each other. A star marks what is adsorbed. Energies are electronic, with no zero-point energy unless they say so. PET-MAD ran with D3 dispersion. The slab is Ru100, with its lowest 50 atoms held, in a cell of 1.59 nm² by 27.5 Å, with a dipole correction. Its k-mesh is 2×2 shifted for structures and 3×3 shifted for energies, which are extrapolated from a Gaussian smearing of 0.2 eV. Each energy had a search for lower electronic states. rev-vdW-DF2's also tested for a magnet, and the other methods have spin only where it found one. In a bond or a structure the slab's atoms are marked (s) and the layer's (l), and z is from the slab's highest atom under the layer alone. Atoms count as bonded within 1.22 times the sum of their covalent radii plus 0.1 Å, and hollows of different stacking aren't told apart. Wavenumbers are with the slab held still, so by the reduced mass the stretch of a bond to one of its atoms is too low, by up to about half where that atom is much the lighter. The layer is held still too, so the stretch of a heavy atom's bond to one of its light atoms can be several times too low. The layer's copies are spectators, and whatever the equation names is added to them. Every structure has that same count, which stay whole on the slab but are arranged anew, and its energy is taken against the layer alone, as its own search arranged it, which needn't be the lowest way. What is added can squeeze the spectators into the rest of a small cell, which can cost more than on a wide face at this coverage. Only a metal atom that is added, bare or in a complex, may bond to spectators, and not if one of its ligands is their like. Any other bond to one counts as another species, and so as another step. Whether such a layer would form, or last at a process's temperature, isn't tested here. Each reactant and product is at its lowest found, in a cell of its own with the whole layer. But Ru(cymene)(tmm)* was sought by landing the free molecule, so a lower form may lie behind a barrier. A path may pass through such a form, and the values still count from the given one.", "the_layer_alone_in_rev-vdW-DF2": {"copies_by_their_bonds": {"H to 3 Ru": 8}}, "search": "The learned potential PET-MAD began 32 scans, tried tops in 80 further arrangements of the spectators, and refined the lowest. DFT tried 4 of its lowest paths, and a lower one may exist. Moves between sites, of the spectators too, are taken to be faster than the step.", "known_errors": ["Against 15 barriers of small molecules on Ru, Rh, Ir and NiAl, derived from measurements (three are those of functionals that match molecular beams, one of them RPBE), the mean absolute error was 0.41 eV (46% of the mean size) in rev-vdW-DF2, 0.50 (55%) in r²SCAN+rVV10, 0.35 (39%) in optB88-vdW and 0.16 (18%) in RPBE. On average rev-vdW-DF2 put the 7 from the gas 0.56 eV (77%) too low, the 5 splittings on the surface 0.29 eV (31%) too low and the 3 recombinations 0.28 eV (22%) too high. In rev-vdW-DF2, 29 differences between them of over 0.2 eV (0.87 on average) were 58% off, and 86% had the right sign. So rev-vdW-DF2 missed our pass mark (0.2 eV and 25%, with differences under 50% off and 85% right in sign). RPBE met it. Trends between faces are barely tested. No measured case had a halogen, a precursor or a large ligand, or was on Mo or a silicide.", "In all 26 whole reactions that were checked against tabulated enthalpies (of metal halides, carbonyls and RuO₄), all four methods put the way from the gaseous precursor to the film too far uphill, by a mean 1.6 to 1.9 eV a molecule (47% to 57% of the mean size). Their spread doesn't show this error, and how it's shared among the steps is unknown.", "That check is of clean faces. Among spectators only two values were checked, water's binding among O on Ru and CO's barrier to burning among O on Rh (with 0.44 of a layer, against the measured 0.5), and the mean absolute error was 0.18 eV (20% of the mean size) in rev-vdW-DF2, 0.33 (37%) in r²SCAN+rVV10, 0.18 (21%) in optB88-vdW and 0.27 (30%) in RPBE. These are too few for a pass.", "A lower arrangement may exist. A fragment that is no step's reactant has seldom had such a start.", "Of 161 random states and tops on covered faces, a search twice as long from another seed found one lower by over 0.1 eV for 29 (18%), by 1.12 eV at most, and only a higher one for 25. It found one for 1 of the 2 that had none.", "In 14 random cases with no spin in the narrower cells, VASP's r²SCAN+rVV10 gave the saddles' heights over their two ends within 0.008 eV of this program's on average (1.0% of their mean size), and 0.04 eV at worst."], "outcome": "The top is a saddle that was converged on DFT's forces, with a negative curvature along its mode. DFT relaxations from its two sides gave the structures before and after it. Those could stop at 0.05 eV/Å, so either may be a shelf and no true minimum. The saddle's mode hardly changes the reacting Ru–C distance, so it's mainly another motion, such as a turn, a slide or an approach to the slab.", "top_above_the_reactants_eV": {"covered": {"rev-vdW-DF2": 0.9, "r²SCAN+rVV10": 0.89, "optB88-vdW": 0.91, "RPBE": 0.76, "range": "0.15 eV, 17% of their mean size (0.02 eV without RPBE)"}, "clean": {"rev-vdW-DF2": 0.88, "r²SCAN+rVV10": 0.87, "optB88-vdW": 0.88, "RPBE": 0.69}}, "top_above_the_free_molecule_eV": {"covered": {"rev-vdW-DF2": -0.74, "r²SCAN+rVV10": -1.21, "optB88-vdW": -0.7, "RPBE": 1.98, "range": "3.19 eV, 276% of their mean size (0.51 eV without RPBE)", "signs": "differ, but only by RPBE's"}, "clean": {"rev-vdW-DF2": -0.92, "r²SCAN+rVV10": -1.41, "optB88-vdW": -0.85, "RPBE": 1.73}}, "rise_of_the_top_from_the_clean_face_eV": {"rev-vdW-DF2": 0.18, "r²SCAN+rVV10": 0.2, "optB88-vdW": 0.15, "RPBE": 0.25, "range": "0.10 eV, 51% of their mean size (0.05 eV without RPBE)", "signs": "agree"}, "rates": {"about": "By transition-state theory, at kT/h over the highest in free energy of the top and the two sides, with no tunnelling, diffusion or count of equivalent paths. Where two fragments meet, a constant is per site, and is to be multiplied by both coverages. The adsorbate's atoms vibrate harmonically on a rigid slab, with imaginary modes and those under 50 cm⁻¹ raised to that, which understates the entropy of what is loosely bound. They leave out the layer's own vibrations and the entropy of its arrangements. The products apart have no energy here, so no rise to them is counted.", "°C": [200, 300, 400], "forward": {"rev-vdW-DF2_zero_point_change_to_the_top_eV": -0.06, "rev-vdW-DF2_prefactor_over_the_top_at_300_°C_per_s": "3.6e+12", "log10_rate_constant_per_s": {"rev-vdW-DF2": [3.6, 5.2, 6.3], "r²SCAN+rVV10": [3.7, 5.3, 6.3], "optB88-vdW": [3.5, 5.1, 6.2], "RPBE": [5.1, 6.4, 7.3], "range": [1.6, 1.3, 1.1], "range_without_RPBE": [0.2, 0.2, 0.1]}}, "from_the_gas": {"about": "Of an ideal gas that is trapped at every collision, and then either leaves or takes this step, on 15 sites a nm². It assumes a free way to where the path begins, which may be a ready hole in the layer, so the real chance may be orders of magnitude lower.", "collisions_per_site_and_s_at_10_Pa": [4700.0, 4300.0, 4000.0], "log10_chance_per_collision_if_the_way_in_is_free": {"rev-vdW-DF2": [0.0, 0.0, -0.3], "r²SCAN+rVV10": [0.0, 0.0, 0.0], "optB88-vdW": [0.0, -0.1, -0.4], "RPBE": [-26.4, -22.8, -20.3], "range": [26.4, 22.8, 20.3], "range_without_RPBE": [0.0, 0.1, 0.4]}}}, "in_rev-vdW-DF2": {"apart": {"Ru(cymene)(tmm)*": "C to 1 Ru (×3); H to 1 Ru"}, "along_the_path": {"before": {"eV_against_the_top_on_the_structures_mesh": -0.88, "parting_Ru1–C32_Å": 2.32, "bonded": "C to 1 Ru (×3); H to 1 Ru"}, "top": {"eV_against_the_top_on_the_structures_mesh": 0.0, "parting_Ru1–C32_Å": 2.23, "bonded": "C to 1 Ru (×4); H to 1 Ru"}, "after": {"eV_against_the_top_on_the_structures_mesh": -2.49, "parting_Ru1–C32_Å": 3.75, "bonded": "Ru to 3 Ru; C to 1 Ru (×5); H to 1 Ru"}}, "at_the_top": {"bonds_to_the_slab_Å": {"C16–Ru(s)": [2.21], "C17–Ru(s)": [2.49], "C19–Ru(s)": [2.17], "H23–Ru(s)": [1.87], "C32–Ru(s)": [2.23]}, "own_bonds_Å": {"Ru1–C2": 2.12, "Ru1–C5": 2.01, "C2–C5": 1.45, "Ru1–C6": 2.12, "C5–C6": 1.45, "Ru1–C9": 2.12, "C5–C9": 1.44, "C12–C16": 1.51, "C16–C17": 1.45, "C17–C19": 1.45, "C19–C21": 1.44, "C21–C22": 1.52, "C22–H23": 1.17, "C22–C24": 1.53, "C22–C28": 1.53, "Ru1–C32": 2.23, "C21–C32": 1.45, "Ru1–C34": 2.24, "C16–C34": 1.46, "C32–C34": 1.46}, "bader_charge_e": -0.16, "bader_charges_e": {"Ru1": 0.54, "C2": -0.12, "C5": -0.07, "C6": -0.1, "C9": -0.12, "C12": 0.03, "C16": -0.07, "C17": -0.13, "C19": -0.11, "C21": -0.07, "C22": 0.03, "C24": 0.01, "C28": 0.03, "C32": -0.26, "C34": -0.16}, "work_function_eV": {"the_layer_alone": 5.3, "with_it": 4.08}, "wavenumbers_cm-1": "36i 35 40 63 65 84 87 97 113 119 134 186 205 210 248 258 280 300 303 346 354 369 374 411 417 440 457 461 471 493 511 571 609 648 671 721 732 742 744 752 769 783 823 850 866 898 906 922 925 932 942 947 979 987 1004 1011 1013 1027 1045 1071 1100 1127 1138 1194 1224 1264 1306 1310 1321 1333 1346 1355 1362 1382 1395 1402 1407 1424 1427 1430 1433 1436 1442 1450 1471 2131 2864 2876 2889 2902 2928 2932 2962 2965 2984 2995 3001 3011 3015 3017 3024 3087 3093 3101 3107", "to_the_nearest_spectators_Å": ["H18–H(l) 2.39", "H35–H(l) 2.40", "H23–H(l) 2.65"], "structure_Å": "Ru1 0.00 0.00 4.35; C2 -1.01 -0.53 6.14; H3 -1.82 0.15 6.43; H4 -1.26 -1.59 6.22; C5 0.36 -0.12 6.33; C6 1.28 -1.03 5.68; H7 1.09 -2.10 5.78; H8 2.34 -0.76 5.61; C9 0.61 1.26 5.95; H10 -0.13 2.02 6.20; H11 1.64 1.61 5.87; C12 1.87 -3.00 2.91; H13 2.83 -2.48 2.78; H14 1.67 -3.09 3.99; H15 1.98 -4.02 2.50; C16 0.74 -2.25 2.23; C17 -0.53 -2.92 2.05; H18 -0.55 -3.99 2.30; C19 -1.81 -2.24 2.15; H20 -2.64 -2.82 2.56; C21 -1.85 -0.80 2.24; C22 -3.12 -0.08 2.65; H23 -3.84 0.19 1.76; C24 -2.89 1.29 3.30; H25 -3.85 1.75 3.55; H26 -2.36 1.99 2.63; H27 -2.30 1.17 4.23; C28 -4.06 -0.95 3.50; H29 -3.55 -1.27 4.42; H30 -4.41 -1.83 2.95; H31 -4.95 -0.36 3.77; C32 -0.59 -0.09 2.21; H33 -0.56 1.01 2.35; C34 0.67 -0.81 2.38; H35 1.61 -0.22 2.39; Ru(s) 0.81 -2.36 0.03; Ru(s) -1.95 -2.36 -0.01; Ru(s) -3.30 0.01 -0.01; Ru(s) -0.55 0.05 -0.01; H(l) 0.79 -5.51 1.04; H(l) 3.52 -0.76 1.04; H(l) -5.98 1.57 1.03"}}, "notes": ["On the clean face, the saddle's mode hardly changes the reacting Ru–C distance, so it's mainly another motion, such as a turn, a slide or an approach to the slab.", "In RPBE the reactant lies above the free molecule at this structure, so barriers and rates from that state mean little there."], "doubts": ["The barrier to getting through the layer from the gas has no estimate here, and may be what limits this step."], "run_times": ["a search for a fragment's layers with the learned potential PET-MAD (138 atoms): 2,236 s on 16 vCPUs (AMD EPYC).", "anneals by molecular dynamics, and relaxations with a learned potential, and not DFT (108 atoms): 97 s on one shared H100.", "relaxations with a learned potential, and not DFT (108 atoms): 1 s on one shared H100.", "rev-vdW-DF2 relaxation of a slab in our DFT code, 5 runs (108 atoms): 61 to 102 s each on 16 vCPUs (AMD EPYC).", "rev-vdW-DF2 single point on a slab in our DFT code, with a search for lower electronic states, 4 runs (108 to 143 atoms): 52 to 1,272 s each on 16 vCPUs (AMD EPYC).", "a search for a fragment's poses with the learned potential PET-MAD (135 atoms): 1,266 s on 16 vCPUs (AMD EPYC).", "a search for a step's saddles with the learned potential PET-MAD, 2 runs (135 to 143 atoms): 3,757 to 8,008 s each on 16 vCPUs (AMD EPYC).", "a search for a fragment's poses among spectators with the learned potential PET-MAD (143 atoms): 504 s on 16 vCPUs (AMD EPYC).", "rev-vdW-DF2 search for a saddle and its ends in our DFT code, with the learned potential PET-MAD choosing the steps, 2 runs (143 atoms): 12,974 to 31,512 s each on 16 vCPUs (Intel Xeon).", "r²SCAN+rVV10 single point on a slab in our DFT code, with a search for lower electronic states, 2 runs (108 to 143 atoms): 416 to 821 s each on 16 vCPUs (AMD EPYC, Intel Xeon).", "optB88-vdW single point on a slab in our DFT code, with a search for lower electronic states, 2 runs (108 to 143 atoms): 87 to 230 s each on 16 vCPUs (AMD EPYC, Intel Xeon).", "RPBE single point on a slab in our DFT code, with a search for lower electronic states, 2 runs (108 to 143 atoms): 66 to 114 s each on 16 vCPUs (AMD EPYC).", "rev-vdW-DF2 relaxation of a held top in our DFT code, with the learned potential PET-MAD choosing the steps (143 atoms): 458 s on 16 vCPUs (Intel Xeon).", "rev-vdW-DF2 force constants of an adsorbate by finite differences in our DFT code, 6 runs (143 atoms): 1,332 to 3,944 s each on 16 vCPUs (AMD EPYC, Intel Xeon)."]}